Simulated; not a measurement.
{"material": "amorphous SiO₂/largely crystalline HfO₂ with an oxide layer of 50% Ge and 50% Lu", "family": "dipole layers between amorphous silica and largely crystalline hafnia", "design": {"dopant": "Ge", "codopant": "Lu", "share": 50}, "added_cations_1e14_per_cm2": {"Ge": 3.63, "Lu": 3.63}, "method": "Learned potentials made this structure. NEP89 quenched the two films, and PET-MAD relaxed them, and then, with every mass set to 25 u, melted the middle of the stack at 5000 K, held it at 3200 K for 4.5 ps, cooled it to 1400 K in 9 ps and then to 100 K, and relaxed it. r²SCAN at 500 eV (PAW, Γ point, dipole correction) then relaxed it for up to 12 steps, towards 0.12 eV/Å. Atoms tagged 0 stayed where the potentials put them, and those tagged 2 moved as one body. The undoped stacks' and crystalline oxides' values were calculated beforehand in the DFT code, with the same PAW files. A threshold shift is the vacuum step of a blank, which is the same stack with a layer of HfO₂, less this stack's.", "check_against_measurements": "This method missed its check: for six elements, differences between mean shifts were 0.32 V off, where 0.25 was allowed and predicting no change gives 0.44. That supports a large change's direction, and not its size. The other quantities are unchecked. No measured shift was compared for Ge. No measured shift was compared for Lu.", "limits": "There is no silicon channel, gate metal or fixed charge, and the layer was put at the interface by hand. The potentials have no explicit long-range electrostatics. PET-MAD's energies favour large dipoles more than r²SCAN's do, so it probably exaggerates differences between layers. The slab's free faces can set its gap. The melt's height is fixed by an assumed volume for each oxide, which the added thickness mostly repeats.", "note": "This is one small glass. Its step scatters from glass to glass by 0.6 to 1.2 V, depending on the layer, so only the mean of many is a prediction. A state's shares are as the DFT code divides it among the atoms, and another division would give other shares.", "zero_of_the_shifts": "The blank only adds HfO₂ to HfO₂, which should shift nothing, yet its vacuum step lies 0.26 ± 0.05 V from that of the stack with no layer, for an unknown cause. So the zero of these shifts is unsure by about that much, and those from the blank were mostly more negative than the measured ones. This layer's mean shift is negative from the blank and positive from the stack with no layer, so the calculation doesn't show which way it moves a threshold.", "threshold_shift_of_all_cells_V": {"mean": -0.124, "standard_error": 0.075, "cells": 124, "mean_from_the_stack_with_no_layer": 0.142}, "left_out_of_the_mean_because": "the gap was under 0.2 eV", "r2SCAN": {"vacuum_step_hafnia_less_silica_eV": -1.884, "slab_gap_eV": 0.012, "highest_filled_state_shares": {"Si": 0.02, "O": 0.64, "Hf": 0.0, "Lu": 0.01, "Ge": 0.32}, "lowest_empty_state_shares": {"Si": 0.01, "O": 0.96, "Hf": 0.03, "Lu": 0.01, "Ge": 0.0}, "threshold_shift_V": -0.048, "largest_force_left_eV_per_angstrom": 0.491, "dopants": {"Ge": {"effective_coordination_number": 3.73, "oxygen_bond_angstrom": 1.798, "share_of_its_oxygens_on_Si": 0.36, "share_of_its_oxygens_on_Hf": 0.5}, "Lu": {"effective_coordination_number": 5.2, "oxygen_bond_angstrom": 2.241, "share_of_its_oxygens_on_Si": 0.5, "share_of_its_oxygens_on_Hf": 0.33}}, "Si_O_Si_bridges": 40, "oxygens_on_one_Si": 16, "O_O_bonds": 0}, "structure_from_the_learned_potentials": {"cell_angstrom": [10.5, 10.5, 29.0], "elements": "Si O O O O Si Si O O O Si O Si O O Si Si O Si Si O O O O O O O Si O O Si O O O O O O O Si O Si Si O O Si O Si O O O O Si O O O O Si O O O Si O O Si O O Si O O Si Si Si O Hf Hf O O O O O O O O Hf O Hf O O O O O Hf O Hf O Hf O O O O O Hf Hf O O Hf Hf O O O O O Hf Hf O O O O Hf Hf O O O O Hf Hf O O O O Hf Hf O O Hf Hf O Hf Hf O O O Hf O O Lu Ge Lu O O O O O O O O O O Ge Lu O Lu Ge O O Ge", "tags": "0000010110110111001010101011001011000011011001010110110111100001101001002212221211111122212121211221211122121112221111221221121112222221122122111111111111111111111111", "positions_angstrom": [[2.89, 8.423, 5.689], [7.888, 6.806, 6.038], [8.286, 2.009, 7.016], [9.665, 8.575, 5.541], [4.387, 8.602, 5.114], [8.267, 9.99, 16.368], [6.776, 9.222, 8.571], [4.13, 3.511, 9.715], [1.578, 6.981, 12.301], [8.072, 8.752, 7.707], [0.253, 10.17, 14.773], [10.484, 6.485, 10.211], [1.938, 3.24, 6.756], [7.294, 10.425, 9.522], [6.649, 6.036, 13.001], [9.278, 5.498, 9.812], [1.843, 8.073, 8.23], [3.144, 2.26, 6.277], [7.909, 6.673, 12.19], [1.388, 6.0, 6.231], [6.01, 1.991, 10.448], [4.971, 0.527, 5.524], [1.13, 8.967, 15.388], [1.742, 9.541, 5.332], [9.597, 3.94, 10.151], [8.966, 5.626, 8.226], [8.012, 5.893, 10.75], [1.532, 2.396, 14.967], [0.643, 9.047, 7.689], [0.4, 2.81, 6.452], [0.474, 1.24, 10.055], [2.182, 4.626, 5.993], [4.863, 7.143, 11.489], [2.067, 1.85, 16.457], [7.006, 9.18, 5.279], [5.868, 2.868, 5.968], [1.496, 6.551, 7.763], [10.315, 5.756, 5.934], [5.155, 6.721, 13.061], [6.15, 8.044, 9.46], [8.16, 8.385, 6.113], [6.537, 0.528, 10.892], [3.493, 1.04, 18.318], [10.125, 0.452, 6.062], [8.85, 5.644, 6.602], [1.745, 2.256, 10.417], [0.329, 9.528, 6.151], [2.155, 7.787, 9.792], [4.987, 1.571, 8.028], [9.803, 1.614, 11.176], [1.542, 6.121, 15.953], [9.874, 1.693, 7.033], [0.554, 10.194, 10.442], [5.39, 9.886, 11.175], [2.157, 7.042, 5.254], [7.406, 8.216, 11.701], [5.862, 8.324, 11.027], [2.165, 5.046, 10.513], [10.133, 9.413, 13.46], [5.635, 9.435, 7.444], [4.702, 1.822, 6.435], [6.578, 3.609, 8.33], [3.113, 8.473, 7.306], [1.53, 6.575, 10.767], [0.623, 3.69, 15.084], [1.97, 3.516, 8.341], [2.495, 3.613, 9.841], [10.328, 1.296, 8.518], [8.047, 4.34, 6.138], [5.414, 2.718, 9.132], [7.188, 3.207, 6.86], [5.518, 9.542, 5.831], [3.562, 2.148, 22.058], [0.062, 0.677, 23.451], [0.081, 10.2, 19.781], [7.058, 2.147, 22.063], [5.307, 4.635, 23.828], [5.313, 7.076, 23.879], [5.183, 8.761, 20.262], [5.314, 9.884, 23.824], [0.067, 8.836, 18.327], [8.694, 3.324, 16.724], [8.853, 8.761, 20.213], [3.491, 10.085, 19.769], [1.802, 0.838, 20.096], [0.109, 5.018, 19.71], [0.059, 4.675, 21.871], [0.056, 7.398, 22.066], [0.067, 9.926, 21.867], [1.783, 3.563, 20.209], [1.814, 9.881, 23.822], [8.884, 7.578, 18.418], [3.559, 4.676, 21.873], [3.537, 4.972, 19.707], [0.06, 2.15, 22.065], [7.174, 4.854, 19.73], [7.567, 5.815, 17.888], [3.56, 7.396, 22.069], [8.808, 4.635, 23.827], [6.953, 8.457, 18.495], [7.064, 7.394, 22.06], [1.85, 2.234, 18.579], [5.14, 7.568, 18.487], [1.822, 6.111, 19.793], [1.814, 1.823, 23.875], [3.563, 0.677, 23.45], [5.123, 2.335, 18.537], [8.806, 7.079, 23.886], [5.443, 6.001, 19.78], [7.849, 0.381, 17.729], [9.016, 3.519, 20.025], [3.566, 9.921, 21.868], [7.06, 5.928, 23.455], [8.808, 3.265, 22.354], [6.957, 3.177, 18.569], [0.932, 1.085, 14.241], [0.092, 1.24, 18.311], [5.346, 8.252, 13.611], [7.059, 0.679, 23.454], [8.81, 8.515, 22.351], [8.732, 0.806, 20.04], [1.808, 4.631, 23.827], [8.814, 9.888, 23.819], [3.657, 6.164, 17.967], [5.331, 9.108, 15.302], [1.809, 8.512, 22.351], [5.146, 3.533, 20.265], [1.842, 8.837, 20.234], [6.977, 10.093, 15.404], [5.308, 1.828, 23.881], [5.309, 3.267, 22.353], [5.313, 8.513, 22.352], [1.804, 7.073, 23.881], [7.061, 9.924, 21.87], [0.055, 5.927, 23.457], [7.152, 10.051, 19.751], [5.529, 0.733, 19.696], [1.811, 3.265, 22.351], [3.557, 5.926, 23.458], [3.513, 3.614, 18.214], [8.808, 1.828, 23.88], [7.061, 4.672, 21.872], [8.811, 2.179, 18.371], [8.623, 8.44, 16.587], [6.26, 4.778, 15.75], [4.317, 5.441, 15.93], [7.841, 4.827, 16.384], [0.498, 7.293, 14.068], [3.901, 10.441, 15.29], [3.568, 8.812, 18.195], [8.827, 6.074, 20.042], [7.599, 0.609, 12.052], [5.169, 2.23, 16.491], [3.1, 2.668, 14.468], [9.249, 6.794, 12.995], [9.551, 0.242, 15.726], [5.2, 7.467, 16.393], [9.3, 5.602, 15.667], [0.296, 4.926, 16.412], [1.756, 7.508, 17.992], [10.398, 6.234, 17.999], [9.311, 9.908, 11.655], [8.888, 3.113, 11.618], [0.559, 3.892, 17.916], [4.108, 5.922, 13.928], [3.776, 1.581, 15.752]]}, "structure_after_r2SCAN": {"cell_angstrom": [10.5, 10.5, 29.0], "elements": "Si O O O O Si Si O O O Si O Si O O Si Si O Si Si O O O O O O O Si O O Si O O O O O O O Si O Si Si O O Si O Si O O O O Si O O O O Si O O O Si O O Si O O Si O O Si Si Si O Hf Hf O O O O O O O O Hf O Hf O O O O O Hf O Hf O Hf O O O O O Hf Hf O O Hf Hf O O O O O Hf Hf O O O O Hf Hf O O O O Hf Hf O O O O Hf Hf O O Hf Hf O Hf Hf O O O Hf O O Lu Ge Lu O O O O O O O O O O Ge Lu O Lu Ge O O Ge", "tags": "0000010110110111001010101011001011000011011001010110110111100001101001002212221211111122212121211221211122121112221111221221121112222221122122111111111111111111111111", "positions_angstrom": [[2.89, 8.423, 5.689], [7.888, 6.806, 6.038], [8.286, 2.009, 7.016], [9.665, 8.575, 5.541], [4.387, 8.602, 5.114], [8.94, 10.586, 16.404], [6.776, 9.222, 8.571], [4.149, 3.465, 9.722], [1.648, 6.941, 12.305], [8.072, 8.752, 7.707], [0.907, 10.496, 14.832], [10.583, 6.327, 10.196], [1.938, 3.24, 6.756], [7.278, 10.459, 9.483], [6.995, 6.42, 13.129], [9.275, 5.499, 9.802], [1.843, 8.073, 8.23], [3.144, 2.26, 6.277], [8.092, 7.04, 12.114], [1.388, 6.0, 6.231], [6.128, 2.068, 10.435], [4.971, 0.527, 5.524], [1.678, 9.232, 15.514], [1.742, 9.541, 5.332], [9.381, 3.902, 10.143], [8.966, 5.626, 8.226], [8.144, 6.075, 10.811], [2.076, 2.762, 14.941], [0.643, 9.047, 7.689], [0.4, 2.81, 6.452], [0.49, 1.219, 10.036], [2.182, 4.626, 5.993], [4.985, 7.288, 11.701], [2.642, 2.359, 16.478], [7.006, 9.18, 5.279], [5.868, 2.868, 5.968], [1.496, 6.551, 7.763], [10.315, 5.756, 5.934], [5.471, 7.034, 13.258], [6.076, 8.081, 9.469], [8.16, 8.385, 6.113], [6.587, 0.577, 10.852], [4.144, 1.614, 18.288], [10.125, 0.452, 6.062], [8.85, 5.644, 6.602], [1.769, 2.208, 10.384], [0.329, 9.528, 6.151], [2.162, 7.773, 9.801], [4.987, 1.571, 8.028], [9.887, 1.618, 11.231], [2.004, 6.348, 15.978], [9.874, 1.693, 7.033], [0.521, 10.17, 10.468], [5.381, 10.016, 11.164], [2.157, 7.042, 5.254], [7.439, 8.465, 11.557], [5.846, 8.456, 11.015], [2.247, 4.998, 10.544], [10.695, 9.733, 13.578], [5.635, 9.435, 7.444], [4.702, 1.822, 6.435], [6.578, 3.609, 8.33], [3.113, 8.473, 7.306], [1.604, 6.52, 10.766], [1.027, 3.952, 15.054], [1.97, 3.516, 8.341], [2.527, 3.574, 9.83], [10.328, 1.296, 8.518], [8.047, 4.34, 6.138], [5.437, 2.715, 9.115], [7.188, 3.207, 6.86], [5.518, 9.542, 5.831], [4.139, 2.75, 22.071], [0.638, 1.279, 23.464], [0.684, 10.8, 19.813], [7.634, 2.749, 22.075], [5.884, 5.237, 23.841], [5.89, 7.678, 23.892], [5.777, 9.365, 20.239], [5.89, 10.486, 23.837], [0.77, 9.292, 18.43], [9.528, 4.268, 16.845], [9.436, 9.369, 20.234], [4.107, 10.644, 19.735], [2.422, 1.425, 20.103], [0.716, 5.578, 19.715], [0.636, 5.277, 21.884], [0.633, 8.001, 22.078], [0.644, 10.528, 21.88], [2.365, 4.166, 20.237], [2.391, 10.483, 23.835], [9.429, 8.082, 18.582], [4.136, 5.278, 21.885], [4.077, 5.588, 19.736], [0.636, 2.752, 22.078], [7.716, 5.407, 19.755], [8.073, 6.493, 17.884], [4.137, 7.998, 22.081], [9.384, 5.237, 23.839], [7.548, 9.074, 18.473], [7.641, 7.996, 22.072], [2.457, 2.792, 18.598], [5.713, 8.12, 18.455], [2.378, 6.719, 19.677], [2.391, 2.425, 23.887], [4.139, 1.279, 23.462], [5.736, 2.947, 18.567], [9.383, 7.681, 23.898], [6.009, 6.589, 19.779], [8.422, 1.062, 17.623], [9.566, 4.089, 20.045], [4.143, 10.523, 21.88], [7.637, 6.531, 23.468], [9.385, 3.867, 22.366], [7.573, 3.789, 18.445], [1.677, 1.336, 14.268], [0.684, 1.763, 18.318], [5.659, 8.616, 13.673], [7.636, 1.281, 23.466], [9.386, 9.117, 22.363], [9.301, 1.406, 19.992], [2.384, 5.233, 23.84], [9.391, 10.49, 23.831], [4.258, 6.683, 17.917], [5.987, 9.547, 15.289], [2.386, 9.114, 22.363], [5.804, 4.129, 20.244], [2.362, 9.482, 20.256], [7.758, 10.352, 15.352], [5.884, 2.43, 23.894], [5.886, 3.869, 22.366], [5.89, 9.115, 22.364], [2.38, 7.676, 23.893], [7.637, 10.527, 21.883], [0.632, 6.529, 23.469], [7.716, 10.633, 19.776], [6.135, 1.339, 19.698], [2.388, 3.867, 22.364], [4.134, 6.529, 23.471], [4.08, 4.183, 18.297], [9.385, 2.43, 23.893], [7.638, 5.274, 21.884], [9.442, 2.797, 18.428], [9.472, 9.114, 16.803], [6.951, 5.325, 15.659], [4.958, 5.569, 16.113], [8.446, 5.616, 16.354], [0.761, 7.594, 14.081], [4.747, 11.038, 15.492], [4.079, 9.305, 18.229], [9.369, 6.623, 20.096], [7.668, 0.689, 12.028], [5.559, 3.195, 16.46], [3.615, 3.093, 14.414], [9.453, 7.597, 12.727], [10.241, 0.758, 15.712], [5.865, 7.982, 16.421], [9.868, 6.272, 15.46], [0.688, 5.204, 16.377], [2.298, 7.909, 17.6], [10.859, 6.713, 17.974], [9.449, 9.851, 11.876], [8.755, 2.945, 11.542], [1.161, 4.364, 17.998], [4.527, 6.233, 14.222], [4.347, 2.172, 15.781]]}, "run_times": ["melt and quench of 2 cells with the learned potential PET-MAD, 64 runs (166 atoms): 2,081 to 5,269 s each on 4 vCPUs (AMD EPYC, Intel Xeon).", "r²SCAN relaxation, 128 runs (166 atoms): 111 to 739 s each on 16 vCPUs (AMD EPYC, Intel Xeon).", "HSE06 single point, 4 runs (166 atoms): 415 to 2,049 s each on 16 vCPUs (AMD EPYC, Intel Xeon)."]}